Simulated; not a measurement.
{"formula": "C28H32CdN2O4P2S4", "space_group": "P-1", "property": "orbital make-up of the electronic states", "method": {"name": "r²SCAN+rVV10, with Löwdin's projections of the states", "program": "our DFT code", "known_error": "In our tests on 61 crystals, our DFT code and VASP agreed within 0.05 eV on a centre and 1 point on a share nine times in ten, but another choice of orbitals often changes a share by 10 to 60% of itself, and typically moves a centre by 0.1 eV, or by 0.3 for an early metal's d and 0.7 for a metal's p."}, "notes": ["Our DFT code projects the states on free atoms' orbitals, made orthogonal by Löwdin's method, and our own script averages over energy, so counts and shares are approximate.", "A shell's centre is the mean energy of the middle 80% of its filled states, over all its element's atoms, and its marks are the means around their 10% and 90% points. Its count includes its share of the bonds, so a formally empty shell has one too.", "In our tests against measurement (in arXiv:1505.05245 and arXiv:2007.11150), r²SCAN put the d states of Zn and Cd 1.6 to 3.2 eV too high.", "Energies are from the valence-band top, and states are counted down to −12 eV, or −17 for Cd 4d. A shell may have gaps between its marks, so its centre is a mean and needn't be a level. Weight in a distant band can pull a mark far out, and the centre too.", "The shares of the highest filled and the lowest empty state are means over any states that are degenerate with them. Those within 0.3 eV can differ, since a flatter band nearby can outweigh that state.", "The rest of the states lies in shells that aren't named, such as most elements' outer s, or in no orbital, as between the atoms. Most metals' empty p shells aren't projected on, so their neighbours' counts and shares take in part of that weight.", "The remaining notes are on the crystal's structure and ground state.", "The gap in r²SCAN+rVV10 is typically 20 to 30% too narrow, by our tests."], "caution": "Some of these results are doubtful; see the notes after them.", "structure": {"cell": {"a": 7.952, "b": 9.931, "c": 10.213, "alpha": 92.29, "beta": 99.37, "gamma": 100.58}, "sites": [["N", "2i", 0.2241, 0.0077, 0.1915], ["H", "2i", 0.0087, 0.9071, 0.3776], ["H", "2i", 0.0971, 0.8211, 0.5978], ["H", "2i", 0.0613, 0.5327, 0.1739], ["H", "2i", 0.1271, 0.6097, 0.339], ["H", "2i", 0.1992, 0.2008, 0.2555], ["H", "2i", 0.2148, 0.6394, 1.0079], ["H", "2i", 0.2372, 0.6372, 0.8392], ["H", "2i", 0.2663, 0.5162, 0.2664], ["H", "2i", 0.3301, 0.5228, 0.9451], ["H", "2i", 0.2656, 0.8145, 0.1446], ["H", "2i", 0.3089, 0.536, 0.5034], ["H", "2i", 0.387, 0.2048, 0.4729], ["H", "2i", 0.3924, 0.4521, 0.7231], ["H", "2i", 0.4425, 0.2824, 0.0981], ["H", "2i", 0.4468, 0.8371, 0.9678], ["H", "2i", 0.4624, 0.8014, 0.3524], ["Cd", "1a", 0, 0, 0], ["C", "2i", 0.0084, 0.2384, 0.4743], ["C", "2i", 0.0588, 0.191, 0.5969], ["C", "2i", 0.0987, 0.3626, 0.439], ["C", "2i", 0.1314, 0.5219, 0.2724], ["C", "2i", 0.1979, 0.2671, 0.6883], ["C", "2i", 0.2604, 0.1142, 0.2822], ["C", "2i", 0.2381, 0.4395, 0.5287], ["C", "2i", 0.2855, 0.3916, 0.6531], ["C", "2i", 0.3038, 0.6266, 0.9395], ["C", "2i", 0.2974, 0.8994, 0.2198], ["C", "2i", 0.3673, 0.1155, 0.4038], ["C", "2i", 0.4065, 0.8923, 0.3385], ["C", "2i", 0.4432, 0.0019, 0.4355], ["C", "2i", 0.4692, 0.7318, 0.9708], ["P", "2i", 0.248, 0.2045, 0.8499], ["O", "2i", 0.0436, 0.3974, 0.3152], ["O", "2i", 0.4448, 0.2855, 0.8954], ["S", "2i", 0.1001, 0.2657, 0.9745], ["S", "2i", 0.2321, 0.001, 0.8344]], "relaxed_in": "r²SCAN+rVV10", "starting_structure": "a measured one from the Crystallography Open Database"}, "values": {"filled_shells": {"N 2p": {"electrons_per_atom": 3.4, "centre_eV": -4.61, "lower_mark_eV": -9.1, "upper_mark_eV": -1.5}, "H 1s": {"electrons_per_atom": 0.7, "centre_eV": -5.98, "lower_mark_eV": -10.2, "upper_mark_eV": -3.2}, "Cd 4d": {"electrons_per_atom": 10.0, "centre_eV": -7.19, "lower_mark_eV": -7.6, "upper_mark_eV": -6.4}, "C 2p": {"electrons_per_atom": 2.8, "centre_eV": -5.4, "lower_mark_eV": -9.4, "upper_mark_eV": -1.9}, "P 3p": {"electrons_per_atom": 1.7, "centre_eV": -5.41, "lower_mark_eV": -9.4, "upper_mark_eV": -2.8}, "O 2p": {"electrons_per_atom": 4.4, "centre_eV": -5.0, "lower_mark_eV": -8.9, "upper_mark_eV": -1.8}, "S 3p": {"electrons_per_atom": 4.7, "centre_eV": -1.72, "lower_mark_eV": -5.0, "upper_mark_eV": -0.3}}, "shares_within_0.3_eV_of_the_valence_band_top_percent": {"S 3p": 84, "C 2p": 6, "Cd 4d": 4, "O 2p": 3, "P 3p": 1, "the rest": 1}, "shares_within_0.3_eV_of_the_conduction_band_bottom_percent": {"C 2p": 69, "N 2p": 26, "S 3p": 1, "the rest": 4}, "shares_of_the_highest_filled_state_percent": {"S 3p": 84, "C 2p": 7, "Cd 4d": 4, "O 2p": 3, "H 1s": 1, "the rest": 1}, "shares_of_the_lowest_empty_state_percent": {"C 2p": 70, "N 2p": 26, "the rest": 4}}, "ground_state": {"method": "r²SCAN+rVV10", "program": "our DFT code", "energy_above_hull_meV_per_atom": 193, "magnetic_order": "none"}, "notes_on_the_results": {"notes": ["What a shell has below the lowest energy that is counted, as in the 2s bands of N, O and F, is left out, so its count can be short. That limit may run through a band here, so the marks and centres of H 1s may depend on it."]}, "run_times": {"this_property": ["Our DFT code, r²SCAN+rVV10 single point with density of states (73 atoms, 36 k-points, 288-point k-mesh for the density of states): 3.5 min on 16 vCPUs (AMD EPYC)."]}}